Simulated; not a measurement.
{"formula": "C9H13ClN2O2", "space_group": "P-1", "property": "band gap", "method": {"name": "HSE06, without phonons or spin–orbit coupling, but for the values that name the coupling", "program": "dft", "known_error": ""}, "notes": ["HSE06's band edges were sought on its k-mesh, at points where the ground state's bands lie at or near their edges, and where its own levels pointed to a narrower gap. So a place that symmetry doesn't fix is usually taken from those bands, and is only rough.", "Coordinates of k are in the reciprocal axes of the conventional cell."], "structure": {"cell": {"a": 6.57, "b": 8.468, "c": 9.714, "alpha": 104.99, "beta": 100.01, "gamma": 99.15}, "sites": [["C", "2i", 0.1243, 0.2777, 0.274], ["C", "2i", 0.1532, 0.2254, 0.3975], ["C", "2i", 0.1658, 0.4471, 0.2816], ["C", "2i", 0.2255, 0.3462, 0.5353], ["C", "2i", 0.2401, 0.5725, 0.4152], ["C", "2i", 0.254, 0.3031, 0.6672], ["C", "2i", 0.2704, 0.5189, 0.544], ["C", "2i", 0.3221, 0.4243, 0.8], ["C", "2i", 0.3672, 0.5916, 0.8027], ["H", "2i", 0.0663, 0.1866, 0.1673], ["H", "2i", 0.1204, 0.0936, 0.3905], ["H", "2i", 0.1445, 0.1204, 0.9343], ["H", "2i", 0.1382, 0.4837, 0.1819], ["H", "2i", 0.2214, 0.1718, 0.6617], ["H", "2i", 0.2432, 0.7653, 0.3263], ["H", "2i", 0.2488, -0.0008, 0.0045], ["H", "2i", 0.3191, 0.8294, 0.5163], ["H", "2i", 0.34, 0.3924, 0.9017], ["H", "2i", 0.3564, 0.0063, 0.8053], ["H", "2i", 0.38, 0.7618, 0.6906], ["H", "2i", 0.4246, 0.6949, 0.9023], ["H", "2i", 0.431, 0.9766, 0.2422], ["O", "2i", 0.2787, 0.0844, 0.9549], ["O", "2i", 0.4209, 0.9637, 0.7212], ["N", "2i", 0.283, 0.7361, 0.4211], ["N", "2i", 0.3418, 0.633, 0.679], ["Cl", "2i", 0.147, 0.8072, 0.1055]], "relaxed_in": "r²SCAN+rVV10", "starting_structure": "a measured one from the Crystallography Open Database"}, "values": {"band_gap_eV": 2.64, "gap_type": "indirect", "valence_top_at": "zone-boundary point k = (0, 0.5, −0.5)", "conduction_bottom_at": "zone-boundary point k = (0.5, −0.5, 0)", "least_direct_gap_eV": 2.75, "least_direct_gap_at": "near k = (0.27, −0.36, 0.3)", "band_gap_with_spin_orbit_eV": 2.64}, "ground_state": {"method": "r²SCAN+rVV10", "program": "dft", "energy_above_hull_meV_per_atom": 134, "band_gap_eV": 1.98, "magnetic_order": "none"}, "notes_on_the_results": {"notes": ["Spin–orbit coupling doesn't change the gap in r²SCAN on this structure, and so is taken not to change HSE06's.", "The remaining notes are on the crystal's structure and ground state.", "Its volume ends 5% smaller than in the measured structure from which it began. The calculation leaves out thermal and zero-point expansion."]}, "run_times": {"this_property": ["HSE06 single point with band energies (54 atoms, 24 k-points, bands at 6 k-points): 45 s on 32 vCPUs (Intel Xeon).", "r²SCAN single point, 2 runs (54 atoms): 11 s (24 k-points) and 20 s (96 k-points) on 16 vCPUs (Intel Xeon).", "r²SCAN single point with band energies, 2 runs (54 atoms, 24 k-points): 11 s (bands at 52 k-points) and 35 s (bands at 118 k-points) on 16 vCPUs.", "r²SCAN+SOC single point with band energies (54 atoms, 24 k-points, with a search for the band edges over many further k-points): 80 s on 16 vCPUs (Intel Xeon).", "Together these used 66 vCPU-minutes.", "Of these, the runs added for a study of the band edges with spin–orbit coupling (methods run: r²SCAN, r²SCAN+SOC) used 42 vCPU-minutes.", "A calculation may also rest on runs that weren't added for it."]}}